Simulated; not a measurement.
{"series": "The residual resistivity of aluminides with Re on sites of Al, about 12 for each 100 of all the crystal's sites", "what_changes": "the host", "about": "These values are gathered from the members' own records, and the series may have further members that aren't given here. A pair of members is compared in the methods that have both. The methods disagree on it if two put it in opposite orders, each by more than any stated margin, and it's otherwise too close to tell if one is within that margin. Signs are counted likewise. A percentage is null where the mean size is within the margin. Agreement between methods doesn't show that they're right.", "quantities": [{"quantity": "the residual resistivity, in µΩ·cm", "methods_and_checks": ["The Kubo–Greenwood formula on plane-wave DFT in VASP, with our own extrapolation from an added scattering rate η to none, in three random supercells of about 200 sites, with their atoms at rest after relaxations by a learned potential and then PBEsol. The cells' scatter leaves a value unsure by several per cent or more, in all the methods alike, so close members' order is unsure. We didn't calculate whether a crystal would hold so much disorder. We compared about 680 of our results with about 3 defects for each 100 sites, in PBEsol, with the dilute limit by another method and program, which they needn't match exactly. In hosts with ample carriers, about 530 defects with no spin gave a median of 0.99 times that limit, with four fifths between 0.78 and 1.22 times, and all between 0.3 and 2.5. Another 70 weak scatterers, whose limit is under 5 µΩ·cm, gave 0.8 to 2.3 times, and 34 that were run with spin 0.2 to 1.9. In semimetals and other hosts with few carriers, 46 gave 0.1 to 3.3 times. That leaves out the cases that we call unresolved and ten whose guests lay in another place, and no larger amount was compared. The functionals share these errors, so their spread is no bound on them. This method narrowly passed its lab check on crystals. r²SCAN (or PBEsol, for three with moments) was off by a factor of 1.32 on average, where our limit for passing is 1.35, against the measured residual resistivities of 21 crystals with 2 to 26% of vacancies or solutes. It gave 0.6 to 1.3 times the measured value, but 3.5 times for one nitride whose perfect crystal is unstable. It put in the right order all ten pairs that differ only in amount, and whose measured values differ by over 20%. None had interstitials or exchanged atoms, and none was of NiAl, TiN, Ru, Mo, Rh or Ir."], "members": [{"member": "Al3Sc (L12), with 12.0 for each 100 of all its sites, which is 16% of its Al sites", "r²SCAN": 162.0, "PBEsol": 157.0, "LDA": 157.0}, {"member": "RuAl (CsCl type), with 11.8 for each 100 of all its sites, which is 24% of its Al sites", "r²SCAN": 203.0, "PBEsol": 178.0, "LDA": 177.0}], "agreement": {"margin": 2.0, "all methods": {"on_each_member's_sign": {"agree": 2, "disagree": 0}, "on_each_pair's_order": {"agree": 1, "disagree": 0}}, "PBEsol against r²SCAN": {"on_each_member's_sign": {"agree": 2, "disagree": 0}, "on_each_pair's_order": {"agree": 1, "disagree": 0}, "mean_difference": -15.0, "mean_absolute_difference_as_percent_of_the_mean_size": 8.2, "mean_absolute_difference_in_changes_between_members_as_percent_of_their_mean_size": 48.8}, "LDA against r²SCAN": {"on_each_member's_sign": {"agree": 2, "disagree": 0}, "on_each_pair's_order": {"agree": 1, "disagree": 0}, "mean_difference": -15.5, "mean_absolute_difference_as_percent_of_the_mean_size": 8.5, "mean_absolute_difference_in_changes_between_members_as_percent_of_their_mean_size": 51.2}}}]}